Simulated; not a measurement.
{"series": "on hydroxylated monoclinic ZrO₂(-111), with 4.5 bridging OH per nm²: Zr(NEtMe)₄ loses one NEtMe after another, the first as it arrives from the gas", "what_changes": "the number of ligands already lost", "about": "These values are gathered from the members' own records, and the series may have further members that aren't given here. A pair of members is compared in the methods that have both. The methods disagree on it if two put it in opposite orders, each by more than any stated margin, and it's otherwise too close to tell if one is within that margin. Signs are counted likewise. A percentage is null where the mean size is within the margin. Agreement between methods doesn't show that they're right.", "quantities": [{"quantity": "the barrier from the lowest earlier minimum on the surface to the saddle, in eV", "methods_and_checks": ["Plane-wave PAW DFT on slabs in the DFT code, with no zero-point terms. A learned potential proposed the structures, r²SCAN+rVV10 converged them, and any other method is a single point on those. This sort of step missed our check against measurements. Against 4 measured apparent activation energies, of silanes with silica's OH and of water with Al–CH₃, with zero-point terms added, r²SCAN+rVV10 was off by 0.27 eV on average (31% of their mean size), and too low in 2. On the same structures the error was 0.26 eV (30%) in HSE06-D3(BJ), 0.28 eV (33%) in rev-vdW-DF2, 0.48 eV (56%) in RPBE. Of 5 differences over 0.3 eV between those cases, r²SCAN+rVV10 had the right sign in 3, and was off by 0.45 eV (55%) on average. One reference was measured in supercritical CO₂, and one is our slope through two measured rates. No barrier of a metal precursor, or on a nitride, was checked. As a rough test of energies, one molecule's ligand exchanges in r²SCAN+rVV10 released this share of a whole cycle's measured heat, which includes the film's condensation: 72% for Al₂O₃. RPBE has no dispersion term, so can put a state that dispersion binds, as it does a large adsorbed molecule, far too high. The methods' agreement is therefore also counted without it."], "members": [{"member": "0", "r²SCAN+rVV10": 0.21, "HSE06-D3(BJ)": 0.21, "rev-vdW-DF2": 0.17, "RPBE": 0.28, "ωB97M-V": 0.32}, {"member": "1", "note": "Its own record lists a doubt. Its largest rise ends at a product far above its lowest.", "r²SCAN+rVV10": 1.16, "HSE06-D3(BJ)": 1.23, "rev-vdW-DF2": 1.03, "RPBE": 0.62, "ωB97M-V": 1.36}], "agreement": {"margin": 0.03, "all methods but RPBE": {"on_each_member's_sign": {"agree": 2, "disagree": 0}, "on_each_pair's_order": {"agree": 1, "disagree": 0}}, "all methods": {"on_each_member's_sign": {"agree": 2, "disagree": 0}, "on_each_pair's_order": {"agree": 1, "disagree": 0}}, "HSE06-D3(BJ) against r²SCAN+rVV10": {"on_each_member's_sign": {"agree": 2, "disagree": 0}, "on_each_pair's_order": {"agree": 1, "disagree": 0}, "mean_difference": 0.035, "mean_absolute_difference_as_percent_of_the_mean_size": 5.1, "mean_absolute_difference_in_changes_between_members_as_percent_of_their_mean_size": 7.4}, "rev-vdW-DF2 against r²SCAN+rVV10": {"on_each_member's_sign": {"agree": 2, "disagree": 0}, "on_each_pair's_order": {"agree": 1, "disagree": 0}, "mean_difference": -0.085, "mean_absolute_difference_as_percent_of_the_mean_size": 12.4, "mean_absolute_difference_in_changes_between_members_as_percent_of_their_mean_size": 9.5}, "ωB97M-V against r²SCAN+rVV10": {"on_each_member's_sign": {"agree": 2, "disagree": 0}, "on_each_pair's_order": {"agree": 1, "disagree": 0}, "mean_difference": 0.155, "mean_absolute_difference_as_percent_of_the_mean_size": 22.6, "mean_absolute_difference_in_changes_between_members_as_percent_of_their_mean_size": 9.5}, "RPBE against r²SCAN+rVV10": {"on_each_member's_sign": {"agree": 2, "disagree": 0}, "on_each_pair's_order": {"agree": 1, "disagree": 0}, "mean_difference": -0.235, "mean_absolute_difference_as_percent_of_the_mean_size": 44.5, "mean_absolute_difference_in_changes_between_members_as_percent_of_their_mean_size": 64.2}}}, {"quantity": "the reaction energy, in eV", "methods_and_checks": ["Plane-wave PAW DFT on slabs in the DFT code, with no zero-point terms. A learned potential proposed the structures, r²SCAN+rVV10 converged them, and any other method is a single point on those. This sort of step missed our check against measurements. Against 4 measured apparent activation energies, of silanes with silica's OH and of water with Al–CH₃, with zero-point terms added, r²SCAN+rVV10 was off by 0.27 eV on average (31% of their mean size), and too low in 2. On the same structures the error was 0.26 eV (30%) in HSE06-D3(BJ), 0.28 eV (33%) in rev-vdW-DF2, 0.48 eV (56%) in RPBE. Of 5 differences over 0.3 eV between those cases, r²SCAN+rVV10 had the right sign in 3, and was off by 0.45 eV (55%) on average. One reference was measured in supercritical CO₂, and one is our slope through two measured rates. No barrier of a metal precursor, or on a nitride, was checked. As a rough test of energies, one molecule's ligand exchanges in r²SCAN+rVV10 released this share of a whole cycle's measured heat, which includes the film's condensation: 72% for Al₂O₃. RPBE has no dispersion term, so can put a state that dispersion binds, as it does a large adsorbed molecule, far too high. The methods' agreement is therefore also counted without it."], "members": [{"member": "0", "r²SCAN+rVV10": -3.17, "HSE06-D3(BJ)": -3.57, "rev-vdW-DF2": -2.7, "RPBE": -0.64, "ωB97M-V": -3.39}, {"member": "1", "note": "Its own record lists a doubt. Its largest rise ends at a product far above its lowest.", "r²SCAN+rVV10": 0.56, "HSE06-D3(BJ)": 0.64, "rev-vdW-DF2": 0.32, "RPBE": -1.3, "ωB97M-V": 0.64}], "agreement": {"margin": 0.03, "all methods but RPBE": {"on_each_member's_sign": {"agree": 2, "disagree": 0}, "on_each_pair's_order": {"agree": 1, "disagree": 0}}, "all methods": {"on_each_member's_sign": {"agree": 1, "disagree": 1}, "on_each_pair's_order": {"agree": 0, "disagree": 1}}, "HSE06-D3(BJ) against r²SCAN+rVV10": {"on_each_member's_sign": {"agree": 2, "disagree": 0}, "on_each_pair's_order": {"agree": 1, "disagree": 0}, "mean_difference": -0.16, "mean_absolute_difference_as_percent_of_the_mean_size": 12.9, "mean_absolute_difference_in_changes_between_members_as_percent_of_their_mean_size": 12.9}, "rev-vdW-DF2 against r²SCAN+rVV10": {"on_each_member's_sign": {"agree": 2, "disagree": 0}, "on_each_pair's_order": {"agree": 1, "disagree": 0}, "mean_difference": 0.115, "mean_absolute_difference_as_percent_of_the_mean_size": 19.0, "mean_absolute_difference_in_changes_between_members_as_percent_of_their_mean_size": 19.0}, "ωB97M-V against r²SCAN+rVV10": {"on_each_member's_sign": {"agree": 2, "disagree": 0}, "on_each_pair's_order": {"agree": 1, "disagree": 0}, "mean_difference": -0.07, "mean_absolute_difference_as_percent_of_the_mean_size": 8.0, "mean_absolute_difference_in_changes_between_members_as_percent_of_their_mean_size": 8.0}, "RPBE against r²SCAN+rVV10": {"on_each_member's_sign": {"agree": 1, "disagree": 1}, "on_each_pair's_order": {"agree": 0, "disagree": 1}, "mean_difference": 0.335, "mean_absolute_difference_as_percent_of_the_mean_size": 117.7, "mean_absolute_difference_in_changes_between_members_as_percent_of_their_mean_size": 117.7}}}]}